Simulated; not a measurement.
{"formula": "CaGa3(BO3)4", "space_group": "R32", "property": "orbital make-up of the electronic states", "method": {"name": "r²SCAN, with Löwdin's projections of the states", "program": "our DFT code", "known_error": "In our tests on 61 crystals, our DFT code and VASP agreed within 0.05 eV on a centre and 1 point on a share nine times in ten, but another choice of orbitals often changes a share by 10 to 60% of itself, and typically moves a centre by 0.1 eV, or by 0.3 for an early metal's d and 0.7 for a metal's p."}, "notes": ["Our DFT code projects the states on free atoms' orbitals, made orthogonal by Löwdin's method, and our own script averages over energy, so counts and shares are approximate.", "A shell's centre is the mean energy of the middle 80% of its filled states, over all its element's atoms, and its marks are the means around their 10% and 90% points. Its count includes its share of the bonds, so a formally empty shell has one too.", "What a shell has below the lowest energy that is counted, as in the 2s bands of N, O and F, is left out, so its count can be short.", "Energies are from the Fermi level, and states are counted down to −12 eV, or −17 for Ga 4s. A shell may have gaps between its marks, so its centre is a mean and needn't be a level. Weight in a distant band can pull a mark far out, and the centre too.", "Densities of states are of both spins, and are converged to about 5%, except beside narrow peaks and in dips. Those at the Fermi level are averaged over about 0.1 eV, so beside a steep edge they take in its tail.", "The rest of the states lies in shells that aren't named, such as most elements' outer s, or in no orbital, as between the atoms. Most metals' empty p shells aren't projected on, so their neighbours' counts and shares take in part of that weight.", "The empty d shell of Ca is projected on for the shares, and not for the counts.", "The d shell of Ca is wide enough to take in part of the neighbours' states, so its weight at the Fermi level can be too high.", "The remaining notes are on the crystal's structure and ground state.", "Without a U, r²SCAN can turn an insulating oxide or halide with moments into a metal.", "r²SCAN can give a metal moments that are too large, or that the real one lacks, and can choose the wrong order."], "caution": "The crystal's structure or ground state is in some doubt; see the notes after the results.", "values": {"filled_shells": {"Ga 4s": {"electrons_per_atom": 0.5, "centre_eV": -6.7, "lower_mark_eV": -8.0, "upper_mark_eV": -3.0}, "Ga 4p": {"electrons_per_atom": 0.8, "centre_eV": -4.5, "lower_mark_eV": -6.8, "upper_mark_eV": -1.8}, "B 2p": {"electrons_per_atom": 1.0, "centre_eV": -4.4, "lower_mark_eV": -6.4, "upper_mark_eV": -2.3}, "O 2p": {"electrons_per_atom": 4.9, "centre_eV": -2.79, "lower_mark_eV": -6.4, "upper_mark_eV": -0.6}}, "states_at_the_fermi_level_per_eV_per_atom": 0.2, "mean_states_per_eV_per_atom_in_ranges_from_the_fermi_level": {"−1.5 to 0 eV": 0.71, "−0.3 to 0 eV": 0.34, "0 to 0.3 eV": 0.16, "0 to 1.5 eV": 0.033}, "shares_at_the_fermi_level_percent": {"O 2p": 96, "Ca 3d": 1, "B 2p": 1, "the rest": 2}, "states_at_the_fermi_level_per_eV_per_atom_of_its_element": {"Ca 3d": 0.036, "Ga 4s": 0.003, "Ga 4p": 0.006, "B 2p": 0.009, "O 2p": 0.33}}, "structure": {"cell": {"a": 9.446, "c": 7.543}, "sites": [["Ca", "3a", 0, 0, 0], ["Ga", "9d", 0.5528, 0, 0], ["B", "3b", 0, 0, 0.5], ["B", "9e", 0.4439, 0, 0.5], ["O", "9e", 0.5904, 0, 0.5], ["O", "9e", 0.8548, 0, 0.5], ["O", "18f", 0.0292, 0.2162, 0.1884]], "relaxed_in": "r²SCAN", "starting_structure": "a calculated one from the Alexandria database"}, "ground_state": {"method": "r²SCAN", "program": "our DFT code", "energy_above_hull_meV_per_atom": 62, "magnetic_order": "ferromagnetic", "kind_of_order_is_decided_in_this_method": false}, "notes_on_the_results": {"notes": ["Within 1.5 eV of the Fermi level the density of states, per eV and atom and averaged over about 0.1 eV, is highest (0.95) at −1.00 eV. It stays above half of that from −2.28 to −0.23 eV, which reaches beyond those 1.5 eV. Within 1.5 eV of the Fermi level it is lowest (0.000) at the upper end of that range.", "The remaining notes are on the crystal's structure and ground state.", "The magnetic order is undecided, since a rougher run with opposed spins, which are slight within the atomic spheres, ended near or below parallel spins and wasn't followed up.", "The ground state's Fermi level lies about 0.2 eV below a gap of about 5.4 eV, with 1 hole between them for every 20 atoms. A functional without exact exchange, or a high symmetry, can spread out a carrier that the real crystal traps."]}, "run_times": {"this_property": ["Our DFT code, r²SCAN single point with density of states, 2 runs (20 atoms, 7×7×7 k-mesh, 12×12×12 k-mesh for the density of states, spin-polarised): 1.9 min each on 16 vCPUs (AMD EPYC).", "Of these, the runs added for the analysis of the shells (methods run: r²SCAN) used 30 vCPU-minutes.", "Of these, the runs added for the analysis of the Fermi level (methods run: r²SCAN) used 31 vCPU-minutes.", "A calculation may also rest on runs that weren't added for it."]}}